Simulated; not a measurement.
{"formula": "Sr2Ru2O7", "space_group": "Fd-3m", "property": "relaxed structure and formation energy", "method": {"name": "r²SCAN", "program": "dft", "known_error": "On oxides and halides in our tests, it missed measured formation enthalpies by 0.07 eV per atom and volumes by 1% on average. Its competing phases and elements may have used any of our builds. Put on one zero, their energies agreed within 0.13 meV per atom in nine of ten, but about one magnetic run in fifty ended in another state."}, "notes": ["A learned potential took the relaxation's first steps, and DFT finished it. No distortion of lower symmetry was looked for, except any that an order of spins or orbitals brings, so the crystal may be unstable against one.", "The hull is built from a list of measured and predicted phases of these elements, in the same method. Most of those were relaxed by a learned potential and then loosely by DFT, which in a few left the potential's cell as it was.", "In our tests the cohesive energies of 22 transition metals missed by 0.4 eV per atom on average, and a compound carries its elements' errors in proportion.", "The states at the Fermi level are averaged over about 0.1 eV.", "A label such as O1 counts that element's sites, in the structure's order.", "The formation energy is relative to fcc Sr (ferromagnetic in r²SCAN, unlike the real metal; the moments lower that metal by about 8 meV per Sr atom), hcp Ru and O₂ molecules.", "Our list of phases has no other structure of this formula, so none was compared.", "Without a U, r²SCAN can turn an insulating oxide or halide with moments into a metal.", "The calculation leaves out spin–orbit coupling, which is strong on Ru, and can change or remove the moments, and with them the order and any gap.", "r²SCAN can give a metal moments that are too large, or that the real one lacks, and can choose the wrong order."], "caution": "Some of these results are doubtful; see the notes after them.", "structure": {"origin_choice": 2, "cell": {"a": 10.439}, "sites": [["Sr", "16c", 0, 0, 0], ["Ru", "16d", 0.5, 0.5, 0.5], ["O", "8a", 0.125, 0.125, 0.125], ["O", "48f", 0.4354, 0.125, 0.125]], "relaxed_in": "r²SCAN", "before_relaxation": {"source": "a calculated one from the Alexandria database", "space_group": "Fd-3m", "origin_choice": 2, "cell": {"a": 10.53}, "sites": [["Sr", "16c", 0, 0, 0], ["Ru", "16d", 0.5, 0.5, 0.5], ["O", "8a", 0.125, 0.125, 0.125], ["O", "48f", 0.4362, 0.125, 0.125]]}}, "values": {"formation_energy_eV_per_atom": -1.889, "energy_above_hull_meV_per_atom": 81, "cohesive_energy_eV_per_atom": 5.17, "band_gap_eV": 0.0, "states_at_fermi_level_per_eV_per_atom": 0.22, "unenhanced_sommerfeld_coefficient_mJ_per_K2_per_mol_of_atoms": 0.53, "density_g_per_cm3": 5.71, "volume_Å3_per_atom": 12.93, "magnetic_order": "ferrimagnetic", "kind_of_order_is_decided_in_this_method": true, "net_moment_μB_per_formula_unit": 0.17, "dimensions_of_bonding": 3, "is_polar": false, "nearest_neighbours_Å": {"Ru–O": 1.96, "Sr–O": 2.26}, "neighbours": {"Sr": "8 O (2 at 2.26 and 6 at 2.67 Å, the nearest two 180° apart)", "Ru": "6 O at 1.96 Å [RuO₆ octahedron]", "O1": "4 Sr at 2.26 Å", "O2": "2 Ru at 1.96 Å (140° apart) and 2 Sr at 2.67 Å"}, "shortest_distances_of_other_pairs_Å": {"Sr–Sr": 3.69, "Sr–Ru": 3.69, "Ru–Ru": 3.69}, "lowest_mixture_of_other_formulas": [{"formula": "Sr5Ru4O15", "space_group": "P-3c1", "share_of_atoms": 0.727, "formation_energy_eV_per_atom": -2.084, "structure_is_by_analogy": true}, {"formula": "SrRu2O6", "space_group": "P-31m", "share_of_atoms": 0.273, "formation_energy_eV_per_atom": -1.666, "structure_is_from": "the Materials Project"}], "energy_above_that_mixture_meV_per_atom": 81}, "notes_on_the_results": {"notes": ["Through its 8 O, Sr shares edges with 6 Sr and 6 Ru. Through its 6 O, Ru shares edges with 6 Sr, and corners with 6 Ru (Ru–O–Ru 140°).", "The relaxed crystal is itself among the listed phases, one built by analogy with a form of Ca₂Ru₂O₇.", "In its magnetic order, a distortion strains the crystal by up to 0.3% and shifts atoms by up to 0.03 Å, which is averaged out in the structure that is given."]}, "run_times": {"relaxation_and_ground_state": ["The learned potential PET-MAD, first guess at the structure, which DFT may not use (22 atoms): 15 s on 4 vCPUs (AMD EPYC).", "r²SCAN single point, 12 runs: from 9 s (22 atoms, 5×5×5 k-mesh, light settings) to 3.8 min (44 atoms, 150 k-points, spin-polarised) on 4 vCPUs, summing to 14 min.", "r²SCAN relaxation, 2 runs (22 atoms, 5×5×5 k-mesh, spin-polarised): 26 s (5 steps) and 2.7 min (8 steps) on 4 vCPUs (Intel Xeon).", "r²SCAN relaxation (44 atoms, 64 k-points, spin-polarised, 6 steps): 33 s on 16 vCPUs (AMD EPYC).", "r²SCAN single point with band energies (22 atoms, 300 k-points, bands at 153 k-points, spin-polarised): 35 s on 16 vCPUs (AMD EPYC).", "Together these used 88 vCPU-minutes."]}}